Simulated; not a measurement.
{"series": "Loss of NMe2 from As(NMe2)ₙ as a radical, in the gas", "what_changes": "the number of ligands, n", "about": "These values are gathered from the members' own records, and the series may have further members that aren't given here. A pair of members is compared in the methods that have both. The methods disagree on it if two put it in opposite orders, each by more than any stated margin, and it's otherwise too close to tell if one is within that margin. Signs are counted likewise. A percentage is null where the mean size is within the margin. Agreement between methods doesn't show that they're right.", "quantities": [{"quantity": "the reaction's enthalpy at 298 K, in kJ/mol", "methods_and_checks": ["Single points, in Gaussian bases, on PBE0-D3(BJ) structures, with shared vibrational and spin–orbit terms. CCSD(T) is in a triple-zeta basis, with MP2's correction to quadruple zeta. A member may never have been made. The check that follows covers only the members that are marked as within it. On 36 measured main-group bond enthalpies (nearly all to H, halogens or alkyls, and none of them to Ga or In), ωB97M-V is off by a mean of 10 kJ/mol (3.1%), and passes the marks that were set beforehand."], "members": [{"member": "As(NMe2)3", "ωB97M-V": 239.6, "PBE0-D3(BJ)": 228.0, "r²SCAN-D4": 212.7, "ωB97M(2)": 250.0, "CCSD(T)": 246.2}, {"member": "As(NMe2)2", "note": "In ωB97M-V, As(NMe2) is a mixture of spins (⟨S²⟩ is 0.54, against 0.00 for a pure singlet), and its energy isn't corrected for that. The methods disagree on the spin of As(NMe2): the triplet is lower in PBE0-D3(BJ) and r²SCAN-D4. Every value is for the singlet.", "ωB97M-V": 229.9, "PBE0-D3(BJ)": 228.1, "r²SCAN-D4": 218.6, "ωB97M(2)": 237.7, "CCSD(T)": 233.2}, {"member": "As(NMe2)", "note": "In ωB97M-V, As(NMe2) is a mixture of spins (⟨S²⟩ is 0.54, against 0.00 for a pure singlet), and its energy isn't corrected for that. The methods disagree on the spin of As(NMe2): the triplet is lower in PBE0-D3(BJ) and r²SCAN-D4. Every value is for the singlet.", "ωB97M-V": 214.1, "PBE0-D3(BJ)": 209.9, "r²SCAN-D4": 203.3, "ωB97M(2)": 221.5, "CCSD(T)": 205.6}], "agreement": {"margin": 4.0, "all methods": {"on_each_member's_sign": {"agree": 3, "disagree": 0}, "on_each_pair's_order": {"agree": 2, "disagree": 1}}, "PBE0-D3(BJ) against ωB97M-V": {"on_each_member's_sign": {"agree": 3, "disagree": 0}, "on_each_pair's_order": {"agree": 2, "disagree": 0, "too_close_to_tell": 1}, "mean_difference": -5.87, "mean_absolute_difference_as_percent_of_the_mean_size": 2.6, "mean_absolute_difference_in_changes_between_members_as_percent_of_their_mean_size": 38.4}, "r²SCAN-D4 against ωB97M-V": {"on_each_member's_sign": {"agree": 3, "disagree": 0}, "on_each_pair's_order": {"agree": 2, "disagree": 1}, "mean_difference": -16.3, "mean_absolute_difference_as_percent_of_the_mean_size": 7.2, "mean_absolute_difference_in_changes_between_members_as_percent_of_their_mean_size": 63.1}, "ωB97M(2) against ωB97M-V": {"on_each_member's_sign": {"agree": 3, "disagree": 0}, "on_each_pair's_order": {"agree": 3, "disagree": 0}, "mean_difference": 8.53, "mean_absolute_difference_as_percent_of_the_mean_size": 3.7, "mean_absolute_difference_in_changes_between_members_as_percent_of_their_mean_size": 11.8}, "CCSD(T) against ωB97M-V": {"on_each_member's_sign": {"agree": 3, "disagree": 0}, "on_each_pair's_order": {"agree": 3, "disagree": 0}, "mean_difference": 0.467, "mean_absolute_difference_as_percent_of_the_mean_size": 2.7, "mean_absolute_difference_in_changes_between_members_as_percent_of_their_mean_size": 59.2}}}, {"quantity": "the length of the bond that breaks, in Å", "methods_and_checks": ["Relaxed in PBE0-D3(BJ), in the DFT code. On 33 measured gas-phase bond lengths, PBE0-D3(BJ) is off by a mean of 0.009 Å (0.5%), and passes the marks that were set beforehand."], "members": [{"member": "As(NMe2)3", "PBE0-D3(BJ)": 1.865}, {"member": "As(NMe2)2", "PBE0-D3(BJ)": 1.838}, {"member": "As(NMe2)", "PBE0-D3(BJ)": 1.786}]}]}